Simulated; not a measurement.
{"step": "AlCl* → Al* + Cl*", "face": "Rh(111)", "about": "Part of a network of reactions for the thermal atomic layer deposition of Rh on itself. The slab was cut from the crystal at rev-vdW-DF2's lattice (a = 3.811 Å), and is 6.6 Å thick, with its lowest 50% of atoms held. In rev-vdW-DF2's tests of this slab with Cl, CO and an adatom, a finer k-mesh than the energies' moved an energy of adsorption by up to 0.01 eV (0.6%), a wider cell (where the site was the same) by 0.04 eV (2.1%), and more held layers by 0.06 eV (3.0%), where the percentages are of those energies' mean size. The clean slab has no moment in rev-vdW-DF2, but r²SCAN+rVV10 has a magnetic state that is 3 meV an atom lower, which isn't used.", "method": "Plane-wave PAW DFT in our DFT code. rev-vdW-DF2 made the structures and vibrations, from starts that learned potentials proposed, and r²SCAN+rVV10, optB88-vdW and RPBE are single points on those structures. optB88-vdW is close kin to rev-vdW-DF2, so their agreement shows little, and RPBE has no dispersion, so it binds large fragments too weakly. A star marks what is adsorbed. Each fragment is alone in its cell on a clean face, where a film that grows is crowded and rough. Energies are electronic, with no zero-point energy unless they say so. The slab is Rh64, with its lowest 32 atoms held, in a cell of 1.01 nm² by 22.5 Å, with a dipole correction. Its k-mesh is 2×2 shifted for structures and 3×3 shifted for energies, which are extrapolated from a Gaussian smearing of 0.2 eV. Each energy had a search for lower electronic states. rev-vdW-DF2's also tested for a magnet, and the other methods have spin only where it found one. Wavenumbers are with the slab held still, so by the reduced mass the stretch of a bond to one of its atoms is too low, by up to about half where that atom is much the lighter. Reactants and products are each at their lowest found, and apart, from runs that aren't among those timed here. Free molecules and solids were relaxed in rev-vdW-DF2 too, in cells and meshes of their own, and each method has one cutoff for them and the slab. Atoms count as bonded within 1.22 times the sum of their covalent radii plus 0.1 Å, and hollows of different stacking aren't told apart.", "search": "The learned potential PET-MAD began 18 scans and 40 guesses with the bonds half made, and refined the lowest, which it also tried at 24 other places. Another learned potential climbed from 32 copies of the lowest tops. DFT tried 4 of the lowest paths, and a lower one may exist. Moves between sites and conformers are taken to be faster than the step. One calculator jumped between all these structures, which is the likely cause of any warning on its trajectory's energy.", "known_errors": ["Against 15 barriers of small molecules on Ru, Rh, Ir and NiAl, derived from measurements (three are those of functionals that match molecular beams, one of them RPBE), the mean absolute error was 0.41 eV (46% of the mean size) in rev-vdW-DF2, 0.50 (55%) in r²SCAN+rVV10, 0.35 (39%) in optB88-vdW and 0.16 (18%) in RPBE. On average rev-vdW-DF2 put the 7 from the gas 0.56 eV (77%) too low, the 5 splittings on the surface 0.29 eV (31%) too low and the 3 recombinations 0.28 eV (22%) too high. In rev-vdW-DF2, 29 differences between them of over 0.2 eV (0.87 on average) were 58% off, and 86% had the right sign. So rev-vdW-DF2 missed our pass mark (0.2 eV and 25%, with differences under 50% off and 85% right in sign). RPBE met it. Trends between faces are barely tested. No measured case had a halogen, a precursor or a large ligand, or was on Mo or a silicide.", "In all 26 whole reactions that were checked against tabulated enthalpies (of metal halides, carbonyls and RuO₄), all four methods put the way from the gaseous precursor to the film too far uphill, by a mean 1.6 to 1.9 eV a molecule (47% to 57% of the mean size). Their spread doesn't show this error, and how it's shared among the steps is unknown.", "A random 162 steps were searched again on PET-MAD alone, about three times as hard and from another seed. In rev-vdW-DF2 its top was over 0.1 eV lower (about 14% of a typical barrier) in 24, and that much higher in 11. Only 10 of the lower ones were converged saddles that lead to the products, and those were at most 0.5 eV lower.", "As a test of the program alone, VASP made r²SCAN+rVV10 single points on the same structures for 1099 steps of smaller fragments without spin. Its barriers differed from our DFT code's by a mean 0.004 eV (0.6% of their mean size), and by at most 0.03."], "outcome": "The top is a saddle that was converged on DFT's forces, with a negative curvature along its mode. DFT relaxations from its two sides gave the structures before and after it. Those could stop at 0.05 eV/Å, so either may be a shelf and no true minimum.", "top_above_the_reactants_eV": {"rev-vdW-DF2": 0.9, "r²SCAN+rVV10": 0.95, "optB88-vdW": 0.97, "RPBE": 1.36, "range": "0.46 eV, 44% of their mean size (0.07 eV without RPBE)"}, "top_above_the_free_molecule_eV": {"rev-vdW-DF2": -2.43, "r²SCAN+rVV10": -2.91, "optB88-vdW": -2.32, "RPBE": -1.51, "range": "1.40 eV, 61% of their mean size (0.59 eV without RPBE)", "signs": "agree"}, "reaction_energy_eV": {"rev-vdW-DF2": 0.51, "r²SCAN+rVV10": 0.48, "optB88-vdW": 0.6, "RPBE": 1.03, "range": "0.55 eV, 84% of their mean size (0.12 eV without RPBE)", "signs": "agree"}, "rates": {"about": "By transition-state theory, at kT/h over the highest in free energy of the top and the two sides, with no tunnelling, diffusion or count of equivalent paths. Where two fragments meet, a constant is per site, and is to be multiplied by both coverages. The adsorbate's atoms vibrate harmonically on a rigid slab, with imaginary modes and those under 50 cm⁻¹ raised to that, which understates the entropy of what is loosely bound.", "°C": [200, 300, 400], "forward": {"rev-vdW-DF2_zero_point_change_to_the_top_eV": -0.02, "rev-vdW-DF2_prefactor_over_the_top_at_300_°C_per_s": "1.4e+12", "log10_rate_constant_per_s": {"rev-vdW-DF2": [2.8, 4.4, 5.6], "r²SCAN+rVV10": [2.2, 3.9, 5.2], "optB88-vdW": [2.0, 3.8, 5.1], "RPBE": [-2.2, 0.3, 2.1], "range": [5.0, 4.1, 3.5], "range_without_RPBE": [0.8, 0.6, 0.5]}}, "backward": {"rev-vdW-DF2_zero_point_change_to_the_top_eV": -0.02, "rev-vdW-DF2_prefactor_over_the_top_at_300_°C_per_s": "8.3e+12", "log10_rate_constant_per_s": {"rev-vdW-DF2": [8.9, 9.6, 10.1], "r²SCAN+rVV10": [8.0, 8.9, 9.5], "optB88-vdW": [9.1, 9.8, 10.3], "RPBE": [9.5, 10.1, 10.5], "range": [1.5, 1.2, 1.0], "range_without_RPBE": [1.1, 0.9, 0.8]}}, "from_the_gas": {"about": "Of an ideal gas that is trapped at every collision, and then either leaves or takes this step, on 15 sites a nm².", "collisions_per_site_and_s_at_10_Pa": [10000.0, 9300.0, 8600.0], "log10_chance_per_collision": {"rev-vdW-DF2": [0.0, 0.0, 0.0], "r²SCAN+rVV10": [0.0, 0.0, 0.0], "optB88-vdW": [0.0, 0.0, 0.0], "RPBE": [0.0, 0.0, 0.0], "range": [0.0, 0.0, 0.0], "range_without_RPBE": [0.0, 0.0, 0.0]}}}, "in_rev-vdW-DF2": {"apart": {"AlCl*": "Al to 3 Rh", "Al*": "Al to 3 Rh", "Cl*": "Cl to 3 Rh"}, "along_the_path": {"before": {"eV_against_the_top_on_the_structures_mesh": -0.9, "parting_Al1–Cl2_Å": 2.1, "bonded": "Al to 3 Rh"}, "top": {"eV_against_the_top_on_the_structures_mesh": 0.0, "parting_Al1–Cl2_Å": 2.71, "bonded": "Al to 3 Rh; Cl to 3 Rh"}, "after": {"eV_against_the_top_on_the_structures_mesh": -0.05, "parting_Al1–Cl2_Å": 3.28, "bonded": "Al to 3 Rh; Cl to 3 Rh"}}, "at_the_top": {"bonds_to_the_slab_Å": {"Al1–Rh(s)": [2.39, 2.4, 2.58], "Cl2–Rh(s)": [2.49, 2.51, 2.75]}, "own_bonds_Å": {"Al1–Cl2": 2.71}, "bader_charge_e": 0.76, "bader_charges_e": {"Al1": 1.26, "Cl2": -0.5}, "work_function_eV": {"clean": 5.43, "with_it": 5.03}, "d_band_centre_of_the_bonded_atoms_when_clean_eV": -1.77, "largest_move_of_a_slab_atom_Å": 0.09, "wavenumbers_cm-1": "74i 81 108 180 206 282", "structure_Å": "Al1 0.00 0.00 1.87; Cl2 -2.70 -0.02 2.09; Rh(s) 1.22 -0.97 0.04; Rh(s) -0.18 1.50 0.01; Rh(s) -1.58 -0.96 0.07; Rh(s) -4.26 -0.94 0.01; Rh(s) -2.91 1.43 0.05"}}, "notes": ["No barrier was sought between the gas and its adsorbed state."], "run_times": ["a search for a fragment's poses with the learned potential PET-MAD (66 atoms): 122 s on 16 vCPUs (AMD EPYC).", "a search for a step's saddles with the learned potential PET-MAD (66 atoms): 592 s on 16 vCPUs (AMD EPYC).", "rev-vdW-DF2 search for a saddle and its ends in our DFT code, with the learned potential PET-MAD choosing the steps, 2 runs (66 atoms): 461 to 1,112 s each on 16 vCPUs (AMD EPYC).", "rev-vdW-DF2 relaxation of a slab in our DFT code (64 atoms): 27 s on 16 vCPUs (AMD EPYC).", "rev-vdW-DF2 single point on a slab in our DFT code, with a search for lower electronic states, 3 runs (64 to 66 atoms): 21 to 822 s each on 16 vCPUs (AMD EPYC, Intel Xeon).", "r²SCAN+rVV10 single point on a slab in our DFT code, with a search for lower electronic states, 2 runs (64 to 66 atoms): 103 to 105 s each on 16 vCPUs (AMD EPYC).", "optB88-vdW single point on a slab in our DFT code, with a search for lower electronic states, 2 runs (64 to 66 atoms): 43 to 109 s each on 16 vCPUs (AMD EPYC, Intel Xeon).", "RPBE single point on a slab in our DFT code, with a search for lower electronic states, 2 runs (64 to 66 atoms): 26 to 32 s each on 16 vCPUs (AMD EPYC).", "searches for saddles and their ends with a learned potential, and not DFT (66 atoms): 21 s on one shared H100.", "rev-vdW-DF2 force constants of an adsorbate by finite differences in our DFT code (66 atoms): 481 s on 16 vCPUs (Intel Xeon)."]}